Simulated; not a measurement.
{"formula": "NaLiSi2O5·2H2O", "space_group": "C2/c", "property": "Seebeck coefficient against doping and temperature", "of": {"carriers": "holes"}, "method": {"name": "Boltzmann equation at a constant relaxation time, on r²SCAN's bands with spin–orbit coupling", "program": "The DFT code and BoltzTraP2 26.3.1", "known_error": "In our only tests with gaps over 1 eV in r²SCAN, on three oxides and TiCoSb, whose gaps reach 2.2 eV, it fell short of all 14 measured coefficients, typically by a third."}, "notes": ["BoltzTraP2 interpolated the bands from 136 k-points that symmetry leaves distinct, and misses further points near the edges by about 1 meV.", "Each mass is that of one parabolic band with as many holes and the same conductivity or Seebeck coefficient.", "The values without an axis are for grains of all orientations side by side. In so low a symmetry the axes are the conductivity's principal ones, which are found anew at each doping and temperature.", "While one sign of carrier conducts, the coefficient depends on how the relaxation time changes with energy, and not on its length. The second set of values has scattering in proportion to the density of states, which in doped crystals missed measurements by more, nearly always falling short, and sometimes had the wrong sign.", "Doping only moves the Fermi level in the static crystal's bands, which is crude at 10²¹ per cm³. Phonon drag and polarons are left out, and whether the crystal can be so doped or so heated isn't calculated.", "The remaining notes are on the crystal's structure and ground state.", "The gap in r²SCAN is typically 20 to 30% too narrow, by our tests."], "caution": "Some of these results are doubtful; see the notes after them.", "values": {"net_doping_per_cm3": [1e+18, 1e+19, 1e+20, 1e+21], "seebeck_coefficient_microvolt_per_K": {"300 K": [717, 519, 326, 157], "600 K": [795, 597, 399, 202], "900 K": [822, 624, 425, 226]}, "seebeck_coefficient_with_scattering_by_density_of_states_microvolt_per_K": {"300 K": [623, 425, 233, 85], "600 K": [736, 538, 341, 156], "900 K": [785, 587, 389, 194]}, "seebeck_coefficient_by_axis_microvolt_per_K": {"best conducting": {"300 K": [728, 530, 336, 166], "600 K": [798, 600, 402, 204], "900 K": [820, 622, 423, 222]}, "second": {"300 K": [695, 497, 303, 139], "600 K": [785, 587, 389, 196], "900 K": [817, 619, 421, 222]}, "third": {"300 K": [716, 518, 323, 145], "600 K": [800, 602, 404, 211], "900 K": [845, 647, 449, 253]}}, "conductivity_over_relaxation_time_1e18_per_ohm_m_s": {"300 K": [0.0062, 0.062, 0.61, 5.4], "600 K": [0.0044, 0.044, 0.44, 4.1], "900 K": [0.0032, 0.032, 0.32, 3.0]}, "conductivity_over_relaxation_time_by_axis_1e18_per_ohm_m_s": {"best conducting": {"300 K": [0.011, 0.11, 1.1, 11], "600 K": [0.0086, 0.086, 0.86, 8.1], "900 K": [0.0063, 0.063, 0.63, 5.9]}, "second": {"300 K": [0.0052, 0.052, 0.5, 4.0], "600 K": [0.0032, 0.032, 0.32, 2.9], "900 K": [0.0023, 0.023, 0.23, 2.1]}, "third": {"300 K": [0.002, 0.02, 0.2, 1.7], "600 K": [0.0014, 0.014, 0.14, 1.3], "900 K": [0.0011, 0.011, 0.11, 1.0]}}, "fermi_level_below_the_valence_band_top_eV": {"300 K": [-0.15, -0.09, -0.03, 0.05], "600 K": [-0.36, -0.24, -0.12, 0.0], "900 K": [-0.6, -0.42, -0.24, -0.06]}, "conductivity_mass_in_electron_masses": {"300 K": [4.5, 4.5, 4.6, 5.2], "600 K": [6.4, 6.4, 6.4, 6.9], "900 K": [8.7, 8.7, 8.8, 9.4]}, "seebeck_mass_in_electron_masses": {"300 K": [5.7, 5.7, 5.8, 6.5], "600 K": [5.2, 5.2, 5.2, 4.9], "900 K": [4.3, 4.3, 4.2, 4.0]}, "highest_power_factor_over_relaxation_time_1e10_W_per_m_K2_s": {"300 K": 13, "600 K": 17, "900 K": 15}, "doping_at_that_power_factor_per_cm3": {"300 K": 1e+21, "600 K": 1e+21, "900 K": 1e+21}, "seebeck_coefficient_at_that_power_factor_microvolt_per_K": {"300 K": 157, "600 K": 202, "900 K": 226}, "gap_of_these_bands_eV": 5.73}, "structure": {"cell": {"a": 14.35, "b": 8.283, "c": 5.031, "beta": 97.24}, "sites": [["Na", "4e", 0, 0.6416, 0.25], ["Li", "4e", 0, 0.0079, 0.25], ["H", "8f", 0.0847, 0.3051, 0.2692], ["H", "8f", 0.1566, 0.3967, 0.4733], ["Si", "8f", 0.1862, 0.0977, 0.0606], ["O", "4c", 0.25, 0.25, 0], ["O", "8f", 0.0761, 0.1299, 0.0131], ["O", "8f", 0.0905, 0.3916, 0.4021], ["O", "8f", 0.2199, 0.0498, 0.3754]], "relaxed_in": "r²SCAN", "starting_structure": "a measured one from the Crystallography Open Database"}, "ground_state": {"method": "r²SCAN", "program": "dft", "energy_above_hull_meV_per_atom": 0, "magnetic_order": "none"}, "notes_on_the_results": {"notes": ["The bands have a gap of 5.73 eV, against a gap of 5.73 eV without spin–orbit coupling.", "Within 0.3 eV of their top, the valence bands have maxima at Γ (one valley) and at Γ (one valley, 0.08 eV lower).", "The highest power factor is sought among the dopings of 10¹⁷ to 10²¹ per cm³ that give the coefficient the carriers' own sign, and leave the Fermi level within 0.5 eV of the gap. At 300, 600 and 900 K it is still rising at one of those limits."]}, "run_times": {"this_property": ["r²SCAN+SOC single point with band energies, 3 runs (30 atoms, 36 k-points): from 17 s (bands at 18 k-points) to 41 s (bands at 96 k-points) on 16 vCPUs (AMD EPYC), summing to 83 s.", "BoltzTraP2, band interpolation and Boltzmann transport (30 atoms, 15 bands, 136 irreducible k-points): 5 s on 4 vCPUs (Intel Xeon).", "BoltzTraP2, band interpolation and search for valleys (30 atoms, 15 bands, 136 irreducible k-points): 3 s on 4 vCPUs (AMD EPYC).", "Together these used 23 vCPU-minutes."]}}